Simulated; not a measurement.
{"formula": "Cu2FeSe4", "space_group": "Imma", "property": "relaxed structure and formation energy", "method": {"name": "r²SCAN", "program": "dft", "known_error": "On magnetic metals in our tests, it missed measured formation enthalpies by 0.08 eV per atom and volumes by 2% on average. Its competing phases and elements may have used any of our builds. Put on one zero, their energies agreed within 0.13 meV per atom in nine of ten, but about one magnetic run in fifty ended in another state."}, "notes": ["A learned potential took the relaxation's first steps, and DFT finished it. No distortion of lower symmetry was looked for, except any that an order of spins or orbitals brings, so the crystal may be unstable against one.", "The hull is built from a list of measured and predicted phases of these elements, in the same method. Most of those were relaxed by a learned potential and then loosely by DFT, which in a few left the potential's cell as it was.", "In our tests the cohesive energies of 22 transition metals missed by 0.4 eV per atom on average, and a compound carries its elements' errors in proportion.", "The states at the Fermi level are averaged over about 0.1 eV.", "A label such as Cu1 counts that element's sites, in the structure's order.", "Our list of phases has no other structure of this formula, so none was compared.", "Without a U, r²SCAN can turn an insulating sulfide or selenide with moments into a metal, as r²SCAN did GaV₄S₈ in our tests, though most such metals had no gap in HSE06 either.", "r²SCAN can give a metal moments that are too large, or that the real one lacks, and can choose the wrong order."], "structure": {"cell": {"a": 6.969, "b": 7.1, "c": 11.178}, "sites": [["Cu", "4a", 0, 0, 0], ["Cu", "4e", 0, 0.25, 0.608], ["Fe", "4c", 0.25, 0.25, 0.25], ["Se", "8h", 0, 0.0106, 0.2566], ["Se", "8i", 0.2288, 0.25, 0.0186]], "relaxed_in": "r²SCAN", "before_relaxation": {"source": "a calculated one from the Alexandria database", "space_group": "Imma", "cell": {"a": 7.093, "b": 7.213, "c": 10.499}, "sites": [["Cu", "4a", 0, 0, 0], ["Cu", "4e", 0, 0.25, 0.6173], ["Fe", "4c", 0.25, 0.25, 0.25], ["Se", "8h", 0, 0.0243, 0.2509], ["Se", "8i", 0.2331, 0.25, 0.0205]]}}, "values": {"formation_energy_eV_per_atom": -0.195, "energy_above_hull_meV_per_atom": 86, "cohesive_energy_eV_per_atom": 3.42, "band_gap_eV": 0.0, "states_at_fermi_level_per_eV_per_atom": 0.45, "unenhanced_sommerfeld_coefficient_mJ_per_K2_per_mol_of_atoms": 1.06, "density_g_per_cm3": 5.99, "volume_Å3_per_atom": 19.75, "magnetic_order": "antiferromagnetic", "kind_of_order_is_decided_in_this_method": true, "net_moment_μB_per_formula_unit": 0.0, "dimensions_of_bonding": 3, "is_polar": false, "nearest_neighbours_Å": {"Cu–Se": 2.36, "Fe–Se": 2.43}, "neighbours": {"Cu1": "6 Se (4 at 2.40 and 2 at 2.87 Å) [CuSe₆ octahedron, uneven bonds, angles 83 to 97°]", "Cu2": "4 Se (2 at 2.36 and 2 at 2.39 Å) [CuSe₄ tetrahedron, angles 101 to 112°]", "Fe": "6 Se (4 at 2.43 and 2 at 2.59 Å) [FeSe₆ octahedron]", "Se1": "2 Cu at 2.39 and 2.87 Å and 2 Fe at 2.43 Å", "Se2": "3 Cu (1 at 2.36 and 2 at 2.40 Å) and 1 Fe at 2.59 Å"}, "shortest_distances_of_other_pairs_Å": {"Fe–Fe": 3.48, "Cu–Cu": 3.55, "Cu–Fe": 3.74}, "lowest_mixture_of_other_formulas": [{"formula": "CuFeSe2", "space_group": "P-42m", "share_of_atoms": 0.571, "formation_energy_eV_per_atom": -0.389, "structure_is_from": "our own calculations"}, {"formula": "CuSe", "space_group": "P-3m1", "share_of_atoms": 0.286, "formation_energy_eV_per_atom": -0.203, "structure_is_from": "our own calculations"}, {"formula": "Se", "share_of_atoms": 0.143}], "energy_above_that_mixture_meV_per_atom": 86}, "notes_on_the_results": {"notes": ["Through its 6 Se, Cu1 shares edges with 2 Cu and 4 Fe, and corners with 6 Cu (Cu–Se–Cu 119 to 128°). Through its 4 Se, Cu2 shares corners with 6 Cu (Cu–Se–Cu 119 to 128°) and 6 Fe. Through its 6 Se, Fe shares edges with 4 Cu and 2 Fe, and corners with 6 Cu.", "The formation energy is relative to fcc Cu, ferromagnetic bcc Fe and trigonal Se."]}, "run_times": {"relaxation_and_ground_state": ["The learned potential PET-OMat, first guess at the structure, which DFT may not use (14 atoms): 11 s on 4 vCPUs (AMD EPYC).", "r²SCAN single point, 2 runs (14 atoms): 32 s (48 k-points, spin-polarised) and 44 s (180 k-points, light settings) on 4 vCPUs (Intel Xeon).", "r²SCAN single point, 20 runs (spin-polarised): from 12 s (14 atoms, 6×6×6 k-mesh, light settings) to 3.1 min (56 atoms, 64 k-points, light settings) on 16 vCPUs, summing to 25 min.", "r²SCAN relaxation, 4 runs: from 20 s (14 atoms, 144 k-points, 6 steps) to 2.9 min (28 atoms, 90 k-points, spin-polarised, 7 steps) on 16 vCPUs (Intel Xeon), summing to 5.8 min.", "r²SCAN single point with band energies (14 atoms, 300 k-points, bands at 218 k-points, spin-polarised): 1.8 min on 16 vCPUs (Intel Xeon).", "Together these used 8.9 vCPU-hours."]}}